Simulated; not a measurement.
{"formula": "Zr10MnSb5", "space_group": "I422", "property": "magnetic ground state among collinear orders", "method": {"name": "r²SCAN", "program": "dft", "known_error": "On metals of V to Ni other than oxides and halides in our tests, it told rightly whether a magnet has a net moment or is an antiferromagnet in 82 of 96, made strong magnets' net moments 14% too large on average, and gave moments to 13 of 22 that have no magnetic order. Its competing phases and elements may have used any of our builds. Put on one zero, their energies agreed within 0.13 meV per atom in nine of ten, but about one magnetic run in fifty ended in another state."}, "notes": ["The moments are spins alone, and a site's is that within a sphere whose radius is about 0.4 of its atom's shortest bond.", "A label such as Zr2 counts that element's sites, in the structure's order.", "The values with spin–orbit coupling rest on a further run, with no atom moved and the spins started along c. All the others leave it out.", "Plain r²SCAN's moments in the antiferromagnetic metals that we tested were about right where the measured ones are large, but 1 to 2 μB too high where those are about 2 μB or less. Plain r²SCAN also gives moments, small or large, to many metals that have no magnetic order."], "caution": "Some of these results are doubtful; see the notes after them.", "structure": {"cell": {"a": 11.192, "c": 5.578}, "sites": [["Zr", "4c", 0, 0.5, 0], ["Zr", "16k", 0.0773, 0.2176, 0.7571], ["Mn", "2a", 0, 0, 0], ["Sb", "2b", 0, 0, 0.5], ["Sb", "8j", 0.3369, 0.8369, 0.25]], "relaxed_in": "r²SCAN", "starting_structure": "a calculated one, made by putting other elements into a structure from the Materials Project or the Crystallography Open Database and relaxing it with the learned potential PET-OMat"}, "values": {"magnetic_order": "antiferromagnetic", "kind_of_order_is_decided_in_this_method": true, "net_moment_μB_per_formula_unit": 0.0, "site_moments_μB": {"Zr2": [0.12, -0.12], "Mn": [3.62, -3.62]}, "with_spin_orbit": {"sizes_of_spin_moments_μB": {"Mn": 3.62}}, "without_it_on_the_same_k_points": {"sizes_of_spin_moments_μB": {"Mn": 3.63}}, "list_of_orders": [{"order": "the ground state's order (spins opposed in none of the Mn–Mn pairs at 5.57 Å and all at 8.39 Å)", "energy_meV_per_magnetic_atom": -22}, {"order": "spins opposed in none of the Mn–Mn pairs at 5.57 Å and half at 8.39 Å", "energy_meV_per_magnetic_atom": -6.3}, {"order": "parallel spins", "energy_meV_per_magnetic_atom": 0}, {"order": "spins opposed in all of the Mn–Mn pairs at 5.57 Å and half at 8.39 Å", "energy_meV_per_magnetic_atom": 25}]}, "ground_state": {"method": "r²SCAN", "program": "dft", "energy_above_hull_meV_per_atom": 0}, "notes_on_the_results": {"notes": ["By their coarse meshes of k-points, the list's energies can be several meV off.", "Spins are parallel out to 5.58 Å, and opposed in all of the Mn–Mn pairs at 8.39 Å and in none at 11.16 Å. The spins form alternating (100) layers, 5.6 Å apart.", "This is the lowest state found from four collinear starts. The list's distances and energies, per Mn, are from rougher runs with fewer k-points, on the structure relaxed from parallel spins. With the two compared states relaxed and with the full k-points, this state lies 25 meV per Mn below parallel spins."]}}